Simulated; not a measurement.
{"formula": "ScRhAl", "space_group": "Pnma", "property": "orbital make-up of the electronic states", "method": {"name": "r²SCAN, with Löwdin's projections of the states", "program": "our DFT code", "known_error": "In our tests on 61 crystals, our DFT code and VASP agreed within 0.05 eV on a centre and 1 point on a share nine times in ten, but another choice of orbitals often changes a share by 10 to 60% of itself, and typically moves a centre by 0.1 eV, or by 0.3 for an early metal's d and 0.7 for a metal's p."}, "notes": ["Our DFT code projects the states on free atoms' orbitals, made orthogonal by Löwdin's method, and our own script averages over energy, so counts and shares are approximate.", "A shell's centre is the mean energy of the middle 80% of its filled states, over all its element's atoms, and its marks are the means around their 10% and 90% points. Its count includes its share of the bonds, so a formally empty shell has one too.", "Energies are from the Fermi level, and states are counted down to −12 eV, or −17 for Sc 3d and Al 3p. A shell may have gaps between its marks, so its centre is a mean and needn't be a level. Weight in a distant band can pull a mark far out, and the centre too.", "Densities of states are of both spins, and are converged to about 5%, except beside narrow peaks and in dips. Those at the Fermi level are averaged over about 0.1 eV, so beside a steep edge they take in its tail.", "The rest of the states lies in shells that aren't named, such as most elements' outer s, or in no orbital, as between the atoms. Most metals' empty p shells aren't projected on, so their neighbours' counts and shares take in part of that weight.", "The d shell of Sc is wide enough to take in part of the neighbours' states, so its weight in the filled states and at the Fermi level can be too high."], "structure": {"cell": {"a": 6.387, "b": 4.181, "c": 7.607}, "sites": [["Sc", "4c", 0.0318, 0.25, 0.1782], ["Rh", "4c", 0.2563, 0.25, 0.8798], ["Al", "4c", 0.1428, 0.25, 0.5592]], "relaxed_in": "r²SCAN", "starting_structure": "a calculated one from the Alexandria database"}, "values": {"filled_shells": {"Sc 3d": {"electrons_per_atom": 1.7, "centre_eV": -2.13, "lower_mark_eV": -4.7, "upper_mark_eV": -0.3}, "Rh 4d": {"electrons_per_atom": 8.5, "centre_eV": -2.79, "lower_mark_eV": -4.1, "upper_mark_eV": -1.6}, "Al 3p": {"electrons_per_atom": 2.3, "centre_eV": -3.02, "lower_mark_eV": -5.7, "upper_mark_eV": -0.4}}, "states_at_the_fermi_level_per_eV_per_atom": 0.57, "mean_states_per_eV_per_atom_in_ranges_from_the_fermi_level": {"−1.5 to 0 eV": 0.52, "−0.3 to 0 eV": 0.61, "0 to 0.3 eV": 0.51, "0 to 1.5 eV": 0.59}, "shares_at_the_fermi_level_percent": {"Sc 3d": 40, "Al 3p": 30, "Rh 4d": 19, "the rest": 11}, "states_at_the_fermi_level_per_eV_per_atom_of_its_element": {"Sc 3d": 0.69, "Rh 4d": 0.32, "Al 3p": 0.51}}, "ground_state": {"method": "r²SCAN", "program": "our DFT code", "energy_above_hull_meV_per_atom": 33, "magnetic_order": "none"}, "notes_on_the_results": {"notes": ["Within 1.5 eV of the Fermi level the density of states, per eV and atom and averaged over about 0.1 eV, is highest (0.81) at +1.05 eV. Within 1.5 eV of the Fermi level it is lowest (0.32) at −1.00 eV."]}, "run_times": {"this_property": ["Our DFT code, r²SCAN single point with density of states (12 atoms, 270 k-points, 1,584-point k-mesh for the density of states): 26 s on 16 vCPUs (AMD EPYC)."]}}